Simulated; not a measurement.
{"formula": "V3Sn", "space_group": "Cmcm", "property": "surface energy and work function", "of": {"face": "(0 1 0)", "termination": "VSn, with 2 V at 0.93 Å beneath it as cut"}, "method": {"name": "r²SCAN on a slab", "program": "dft", "known_error": "In our r²SCAN tests on four faces of Fe and Ni, work functions were 0.25 to 1.0 eV too low, and Fe's mean surface energy matched measurement; other magnets' are untested."}, "notes": ["The slab was started in the crystal's magnetic order, and no other was tried at the face.", "The surface stress is rough: in our test on one face of a metal, it went from 0.8 to 1.9 N/m with the mesh and the thickness.", "The moments are sizes, for each element's outermost atoms, however deep those lie. Each is within a sphere whose radius is about 0.4 of its atom's shortest bond, so a change in that bond at the face changes the value by that alone.", "The cut breaks 31.8 V–Sn (2.83 to 2.88 Å) and 15.9 V–V (3.07 Å) bonds per nm², for the two new faces together.", "The slab is bare and stoichiometric. A learned potential (PET-OMat) chose its cut and starting positions, from which r²SCAN relaxed it, with its middle held. A reconstruction may have been missed, and no other thickness was tried.", "The values leave out spin–orbit coupling.", "The remaining notes are on the crystal's structure and ground state.", "A real form can lie above another if it is made at high pressure or temperature. DFT can also misrank two forms, as r²SCAN puts rutile above anatase, and hcp Co above bcc.", "r²SCAN can give a metal moments that are too large, or that the real one lacks, and can choose the wrong order."], "caution": "Some of these results are doubtful; see the notes after them.", "values": {"surface_energy_J_per_m2": 1.62, "work_function_eV": 4.48, "tensile_surface_stress_averaged_over_directions_N_per_m": 2.0, "outer_atoms_move_out_from_slab_middle_A": {"V": -0.02, "Sn": 0.12}, "moment_within_spheres_of_topmost_atoms_μB": {"V": 1.81}, "their_moment_within_spheres_in_the_crystal_μB": {"V": 1.34}}, "structure": {"cell": {"a": 5.556, "b": 9.977, "c": 4.522}, "sites": [["V", "4c", 0, 0.1637, 0.25], ["V", "8g", 0.2172, 0.9284, 0.25], ["Sn", "4c", 0, 0.6665, 0.25]], "relaxed_in": "r²SCAN", "starting_structure": "a measured one from the Crystallography Open Database", "slab": {"atoms": 24, "thickness_A": 15.0, "surface_cell": {"a": 4.52, "b": 5.56, "gamma": 90.0}}}, "ground_state": {"method": "r²SCAN", "program": "dft", "energy_above_hull_meV_per_atom": 52, "magnetic_order": "ferrimagnetic"}, "notes_on_the_results": {"notes": ["Relaxed in a learned potential, the crystal itself gains a little by distorting, which may have lowered this surface energy by up to 0.11 J/m².", "The remaining notes are on the crystal's structure and ground state.", "The crystal's relaxation began in space group P6_3/mmc with 8 atoms in the primitive cell, and didn't keep that symmetry.", "The crystal lies 52 meV per atom above another structure of this formula, a measured one (COD 1540204) in space group Pm-3n."]}, "run_times": {"this_property": ["The learned potential PET-OMat, first guess at the structure, which DFT may not use (8 atoms): 7 s on 4 vCPUs (AMD EPYC).", "The learned potential PET-OMat, screening and relaxations of candidate slabs, 3 runs (at most 96 atoms): from 48 s (1 face) to 3.6 min (12 faces) on 16 vCPUs (AMD EPYC), summing to 5.9 min.", "r²SCAN relaxation in a fixed cell, 3 runs (24 atoms, spin-polarised, cell with vacuum): from 62 s (56 k-points, 6 steps) to 85 s (56 k-points, 7 steps) on 16 vCPUs (AMD EPYC), summing to 3.8 min.", "r²SCAN single point, 6 runs (spin-polarised): from 20 s (8 atoms, 1,500 k-points) to 82 s (24 atoms, 120 k-points, cell with vacuum) on 16 vCPUs (AMD EPYC), summing to 5.2 min.", "Together these used 4.0 vCPU-hours.", "These runs were for 3 cuts of its faces together."]}}